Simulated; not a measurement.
{"formula": "Sr6In3Al", "space_group": "P2_1/m", "property": "plasma frequency and Fermi velocity", "method": {"name": "r²SCAN", "program": "The DFT code and BoltzTraP2 26.3.1", "known_error": "In our tests on 28 metals, its plasma frequencies missed the measured ones by 13% in the median and were mostly too high, most of all in the magnets Fe and FeSn, at 1.7 and 2.6 times the measured."}, "notes": ["BoltzTraP2 interpolated the bands from 4512 irreducible k-points. The sums over the Fermi surface are at 300 K, without spin–orbit coupling. The plasma frequency is Drude's, unscreened. All electrons are taken to have one mean free path λ, which isn't calculated. Correlations that make electrons heavier are left out."], "caution": "Some of these results are doubtful; see the notes after them.", "values": {"plasma_frequency_eV": 0.81, "rms_fermi_velocity_1e5_m_per_s": 2.0, "resistivity_times_mean_free_path_1e-16_ohm_m2": 177, "lowest_plasma_frequency_eV": 0.69, "highest_plasma_frequency_eV": 0.87, "resistivity_times_mean_free_path_along_best_axis_1e-16_ohm_m2": 146, "resistivity_times_mean_free_path_along_worst_axis_1e-16_ohm_m2": 242}, "structure": {"cell": {"a": 10.17, "b": 5.76, "c": 13.106, "beta": 111.5}, "sites": [["Sr", "2e", 0.0204, 0.25, 0.4129], ["Sr", "2e", 0.2623, 0.25, 0.9987], ["Sr", "2e", 0.3763, 0.25, 0.3488], ["Sr", "2e", 0.3741, 0.25, 0.6343], ["Sr", "2e", 0.6497, 0.25, 0.1718], ["Sr", "2e", 0.8438, 0.25, 0.8355], ["In", "2e", 0.0901, 0.25, 0.7195], ["In", "2e", 0.7415, 0.25, 0.5354], ["In", "2e", 0.9622, 0.25, 0.1298], ["Al", "2e", 0.5553, 0.25, 0.8915]], "relaxed_in": "r²SCAN", "starting_structure": "a calculated one from the Alexandria database"}, "ground_state": {"method": "r²SCAN", "program": "dft", "energy_above_hull_meV_per_atom": 68, "magnetic_order": "none"}, "notes_on_the_results": {"notes": ["The plasma frequency is 0.87 eV along b, 0.86 at 7° from [10−1] and 0.69 at 22° from [101], with a root mean square of 0.81. On their own k-mesh, these sums have 0.22 states per eV and atom at the Fermi level.", "The resistivity times λ is 146 × 10⁻¹⁶ Ω m² along b, 168 along [10−1] and 242 at 17° from [101], with a harmonic mean of 177.", "In this method it has few carriers, whose number rests on a slight overlap of the bands, so these figures are only rough."]}, "run_times": {"this_property": ["r²SCAN single point with band energies, 13 runs (20 atoms, 72 k-points): from 37 s (bands at 33 k-points) to 5.4 min (bands at 1,504 k-points) on 16 vCPUs (Intel Xeon), summing to 32 min.", "BoltzTraP2, band interpolation and Boltzmann transport, 5 runs (20 atoms, 9 bands): from 2 s (33 irreducible k-points) to 12 s (1,634 irreducible k-points) on 4 vCPUs (AMD EPYC), summing to 21 s.", "BoltzTraP2, band interpolation and Boltzmann transport (20 atoms, 9 bands, 4,512 irreducible k-points): 62 s on 32 vCPUs (AMD EPYC).", "Together these used 9.1 vCPU-hours."]}}